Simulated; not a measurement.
{"formula": "YFeRhSi2", "space_group": "I-4m2", "property": "electric field gradients and quadrupole couplings", "method": {"name": "r²SCAN", "program": "dft", "known_error": "In our tests on 74 crystals, none a known magnet or with a U, 83 quadrupole couplings lay typically 10% from the measured ones, but small ones can be far off, and in four salts with nearly degenerate d orbitals Fe's Mössbauer splittings were mostly 1.6 to 3 times too large."}, "notes": ["The gradients are for atoms at rest. Vzz is the tensor's principal value of largest size.", "The remaining notes are on the crystal's structure and ground state.", "r²SCAN puts the magnetic metals Cr, Fe and Co too low in energy beside many of their compounds, so one that has been made can seem unstable, most of all where that element is among its competing phases.", "r²SCAN can give a metal moments that are too large, or that the real one lacks, and can choose the wrong order."], "caution": "Some of these results are doubtful; see the notes after them.", "structure": {"cell": {"a": 4.016, "c": 9.769}, "sites": [["Y", "2a", 0, 0, 0], ["Fe", "2c", 0, 0.5, 0.25], ["Rh", "2d", 0, 0.5, 0.75], ["Si", "4e", 0, 0, 0.373]], "relaxed_in": "r²SCAN", "starting_structure": "a calculated one, made by putting other elements into a structure from the Materials Project or the Crystallography Open Database and relaxing it with the learned potential PET-OMat"}, "values": {"sites": {"Y": {"Vzz_1e21_V_per_m2": -4.37, "asymmetry": 0.01}, "Fe": {"Vzz_1e21_V_per_m2": 2.19, "asymmetry": 0.01, "Vzz_axis": "along c"}, "Rh": {"Vzz_1e21_V_per_m2": 2.06, "asymmetry": 0.14}, "Si": {"Vzz_1e21_V_per_m2": 1.88, "asymmetry": 0.45}}}, "ground_state": {"method": "r²SCAN", "program": "dft", "energy_above_hull_meV_per_atom": 29, "magnetic_order": "antiferromagnetic"}, "notes_on_the_results": {"notes": ["By Löwdin's projections, Fe's d orbitals hold 6.96 electrons, and dxy + dx²−y² − (dxz + dyz)/2 − dz² is +0.02, with z along the axis of Vzz. These counts move charge from anions to cations, so they compare only between sites with like neighbours, and to about 0.03 electron. A positive imbalance makes Vzz more positive, but uneven p orbitals, which aren't counted, often outweigh it.", "At Y, Rh and Si, a coarser mesh of k-points may change the gradient by up to a quarter, or by 0.04 × 10²¹ V/m² where it is small.", "The gradients are those of the magnetic state, whose order, uneven filling of the orbitals or slight distortion can give a site a gradient or an asymmetry that the structure's symmetry forbids. Where it makes a site's atoms differ, the largest is given. Vzz runs from +1.82 to +1.88 at Si."]}, "run_times": {"this_property": ["r²SCAN single point with electric field gradients, 2 runs (10 atoms, spin-polarised): 2.9 min (1,152 k-points) and 6.1 min (2,800 k-points) on 16 vCPUs (AMD EPYC).", "r²SCAN single point (10 atoms, 576 k-points, spin-polarised): 1.8 min on 16 vCPUs (AMD EPYC).", "Together these used 2.9 vCPU-hours."]}}